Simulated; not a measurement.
{"material": "amorphous Y₇₀La₃₀ oxynitride with 36% N", "family": "amorphous high-κ oxides", "design": {"base": "Y", "second": "La", "second_percent": 30, "third": null, "third_percent": 0, "fourth": null, "fourth_percent": 0, "nitrogen": 36}, "nominal_atomic_percent": {"La": 13.21, "N": 20.15, "O": 35.82, "Y": 30.82}, "method": "One cell of this glass, which learned potentials quenched from the melt and DFT then relaxed. One cell's values scatter about the glass's. Springs kept the hot anions from pairing. So fast a quench leaves more disorder than a real glass has, and the composition may really crystallise or unmix. VASP then calculated the cells in r²SCAN+rVV10 at one k-point, without spin. A cell counts as relaxed if no force is over 0.15 eV/Å. A learned potential proposes how the ions follow a strain or a field, and directions in which it slides are pinned. That can leave one cell's modulus a fifth too high. The moduli are Voigt's averages, an upper bound. Neighbours are counted within 1.32 times the cation's usual distance to its three nearest anions, and their means are over the cations. The mean bond length averages each kind of bond's median. The formation energy is from the elements' crystals and molecules, whose runs had their own cutoff and k-meshes, with no correction. The electrons' responses are plain r²SCAN's. The spectrum is of independent electrons on a finer mesh, with the empty bands raised by HSE06's shift. Tauc's line is fitted where α is 30,000 to 200,000 per cm, and no gap is given where it ends well below the cells' lowest transitions. The index is at 633 nm, from ε∞ in a finite field, with that spectrum's dispersion.", "check_against_measurements": {"summary": "Against measurements on dense films and bulk glasses of oxides and oxynitrides, this method's mean error, and its root-mean-square error in a change, were: density 1% low and 5% (45 cases); Young's modulus 18% low and 21% (29 cases); index 1% high and 3% (34 cases); dielectric constant κ 3% low and 37% (76 cases); Tauc gap 13% low and 23% (31 cases, and 1 with no value). Over amorphous materials of all sorts, they were 1% high and 2% for 50 bond lengths, and 1% high and 13% for 53 coordination numbers. No formation energy or thermal conductivity was compared.", "properties": {"density": {"bar": "met", "least_change_taken_as_resolved": "12%"}, "Young's modulus": {"bar": "missed, with an error in a change of 21% (23% among films), against a bar of 11% and 64% for predicting no change", "least_change_taken_as_resolved": "26%"}, "refractive index": {"bar": "missed, with an error in a change of 4.1% among films, against a bar of 3.5% and 19% for predicting no change", "least_change_taken_as_resolved": "7%"}, "dielectric constant κ": {"bar": "missed, with an error in a change of 37% (45% among films), against a bar of 15% and 90% for predicting no change", "least_change_taken_as_resolved": "57%"}, "Tauc gap": {"bar": "missed, with an error in a change of 23%, against a bar of 9% and 39% for predicting no change", "least_change_taken_as_resolved": "26%"}, "mean bond length": {"bar": "missed, with an error in a change of 2.7% among films, against a bar of 2% and 22% for predicting no change", "least_change_taken_as_resolved": "4%"}, "mean coordination number": {"bar": "missed, with an error in a change of 13% (15% among films), against a bar of 10% and 69% for predicting no change", "least_change_taken_as_resolved": "17%"}}}, "known_limit": "In the comparison with measurements, five of nine films with much La or Zr had a calculated κ of 1.6 to 1.8 times the measured one, though two of LaLuO₃ had a third too little. So a rise in κ that comes from adding either may not be real.", "atoms_in_the_cell": {"La": 13, "N": 20, "O": 36, "Y": 31}, "density_g_per_cm3": 5.423, "youngs_modulus_gpa": 103.044, "mean_coordination": 5.614, "mean_bond_length_angstrom": 2.364, "formation_energy_ev_per_atom": -2.902, "bulk_modulus_gpa": 99.675, "shear_modulus_gpa": 38.805, "failures": [], "structure_from_the_learned_potential": {"cubic_cell_side_angstrom": 11.848, "positions_angstrom": {"La": [[9.744, 5.2, 4.042], [11.149, 8.593, 3.292], [9.409, 4.521, 7.301], [1.518, 5.933, 2.862], [9.731, 8.337, 6.966], [1.422, 3.282, 0.403], [6.12, 10.589, 7.089], [1.583, 8.535, 0.051], [5.378, 0.045, 2.301], [3.514, 8.431, 5.368], [9.733, 0.962, 6.418], [3.03, 2.419, 8.882], [10.092, 2.672, 10.346]], "N": [[10.612, 3.381, 5.449], [2.517, 2.715, 5.215], [10.472, 0.327, 10.698], [10.928, 6.346, 7.87], [7.018, 9.808, 2.47], [5.328, 1.171, 6.691], [6.318, 6.273, 8.947], [10.755, 10.747, 7.74], [6.059, 4.614, 0.422], [1.739, 4.542, 7.7], [4.415, 10.617, 0.481], [11.699, 4.465, 10.917], [1.161, 9.416, 4.497], [0.932, 1.41, 1.957], [11.481, 4.434, 2.342], [3.481, 0.084, 3.729], [3.286, 4.466, 2.008], [5.227, 9.804, 9.17], [9.522, 1.257, 2.353], [5.92, 8.529, 5.725]], "O": [[5.894, 6.885, 2.889], [5.611, 4.614, 5.309], [8.934, 4.073, 0.209], [7.469, 0.301, 8.797], [10.902, 2.182, 8.181], [1.653, 0.805, 7.497], [4.685, 3.821, 8.038], [9.008, 7.22, 2.553], [7.709, 10.047, 11.017], [6.596, 1.256, 0.479], [11.747, 0.436, 4.949], [5.63, 2.425, 3.058], [2.528, 6.188, 4.905], [8.411, 6.421, 5.891], [8.116, 9.114, 8.299], [2.594, 7.148, 10.076], [1.81, 10.4, 10.127], [7.949, 2.71, 6.689], [3.387, 4.188, 10.74], [3.116, 7.513, 1.431], [7.798, 0.364, 5.064], [5.954, 7.501, 0.095], [9.297, 9.385, 4.696], [4.032, 6.698, 7.082], [9.997, 10.145, 1.812], [3.413, 10.344, 6.79], [1.636, 1.51, 10.573], [11.464, 6.683, 4.582], [0.084, 7.305, 1.237], [7.7, 4.455, 2.956], [1.533, 8.445, 7.249], [3.649, 1.535, 1.036], [1.026, 10.474, 1.248], [4.957, 1.539, 9.939], [8.206, 3.59, 9.258], [8.646, 6.909, 11.557]], "Y": [[7.491, 5.166, 10.513], [3.014, 2.295, 3.052], [8.478, 8.982, 0.869], [1.409, 11.314, 3.328], [8.694, 11.185, 3.396], [5.036, 8.717, 1.544], [3.1, 9.214, 8.777], [9.061, 10.879, 9.426], [4.095, 5.791, 0.336], [7.392, 6.127, 1.458], [2.5, 11.784, 0.134], [10.984, 0.064, 0.965], [5.4, 4.659, 3.167], [7.402, 8.217, 4.104], [3.511, 4.522, 6.089], [0.703, 5.703, 9.322], [0.33, 0.109, 9.24], [0.663, 2.776, 6.563], [6.259, 6.472, 6.657], [3.377, 0.636, 5.924], [7.93, 2.685, 1.599], [4.996, 2.719, 11.804], [6.699, 8.308, 9.848], [6.487, 2.262, 8.342], [0.811, 10.463, 6.435], [5.879, 11.418, 10.671], [10.565, 5.601, 0.593], [0.832, 6.566, 6.382], [11.259, 2.303, 3.384], [4.131, 5.709, 8.988], [6.525, 2.185, 5.165]]}}, "structure_relaxed_by_dft": {"cubic_cell_side_angstrom": 11.838, "positions_angstrom": {"La": [[9.716, 5.218, 4.046], [11.129, 8.588, 3.263], [9.471, 4.438, 7.327], [1.529, 5.94, 2.855], [9.736, 8.308, 6.944], [1.434, 3.264, 0.391], [6.146, 10.572, 7.075], [1.567, 8.544, 0.045], [5.385, 0.059, 2.282], [3.497, 8.414, 5.367], [9.716, 0.933, 6.4], [3.02, 2.423, 8.897], [10.109, 2.65, 10.36]], "N": [[10.642, 3.403, 5.441], [2.555, 2.704, 5.214], [10.48, 0.292, 10.703], [10.923, 6.324, 7.879], [7.005, 9.803, 2.474], [5.334, 1.134, 6.675], [6.332, 6.265, 8.947], [10.733, 10.774, 7.709], [6.046, 4.647, 0.357], [1.748, 4.513, 7.7], [4.414, 10.62, 0.499], [11.691, 4.477, 10.905], [1.159, 9.415, 4.493], [0.93, 1.409, 1.978], [11.475, 4.46, 2.345], [3.483, 0.084, 3.722], [3.271, 4.475, 1.972], [5.226, 9.783, 9.155], [9.505, 1.272, 2.362], [5.894, 8.533, 5.709]], "O": [[5.879, 6.884, 2.875], [5.594, 4.626, 5.31], [8.917, 4.077, 0.221], [7.478, 0.288, 8.764], [10.881, 2.212, 8.171], [1.664, 0.792, 7.509], [4.705, 3.805, 8.036], [8.994, 7.209, 2.528], [7.707, 10.041, 10.992], [6.591, 1.266, 0.472], [11.807, 0.499, 4.986], [5.595, 2.45, 3.05], [2.52, 6.149, 4.907], [8.37, 6.496, 5.82], [8.114, 9.099, 8.271], [2.645, 7.111, 10.104], [1.806, 10.361, 10.106], [7.935, 2.722, 6.661], [3.371, 4.179, 10.715], [3.105, 7.521, 1.429], [7.762, 0.355, 5.057], [5.992, 7.582, 0.127], [9.289, 9.384, 4.677], [4.021, 6.704, 7.108], [9.958, 10.14, 1.804], [3.35, 10.316, 6.777], [1.607, 1.492, 10.565], [11.393, 6.714, 4.624], [0.068, 7.315, 1.229], [7.664, 4.461, 2.938], [1.489, 8.41, 7.283], [3.614, 1.565, 1.012], [1.013, 10.467, 1.26], [4.957, 1.522, 9.935], [8.203, 3.513, 9.275], [8.646, 6.914, 11.508]], "Y": [[7.538, 5.156, 10.474], [3.037, 2.297, 3.055], [8.436, 8.968, 0.862], [1.401, 11.324, 3.344], [8.66, 11.153, 3.397], [5.015, 8.726, 1.582], [3.108, 9.153, 8.759], [9.059, 10.857, 9.411], [4.076, 5.81, 0.316], [7.376, 6.125, 1.43], [2.5, 11.768, 0.136], [10.963, 0.058, 0.987], [5.379, 4.686, 3.179], [7.397, 8.176, 4.122], [3.499, 4.513, 6.114], [0.73, 5.692, 9.322], [0.34, 0.091, 9.242], [0.676, 2.708, 6.526], [6.249, 6.477, 6.659], [3.381, 0.618, 5.924], [7.91, 2.688, 1.599], [4.993, 2.728, 11.785], [6.707, 8.301, 9.843], [6.481, 2.245, 8.33], [0.838, 10.436, 6.451], [5.878, 11.4, 10.666], [10.551, 5.606, 0.598], [0.817, 6.535, 6.376], [11.252, 2.343, 3.369], [4.157, 5.685, 8.993], [6.509, 2.185, 5.158]]}}, "run_times": ["melt and quench on the learned potential PET-MAD-S 1.6 (with VASP's single points, to correct its pressure), 6 runs (100 to 102 atoms): 3,888 to 6,386 s each on 4 vCPUs (AMD EPYC, Intel Xeon).", "r²SCAN+rVV10 relaxation in VASP, 6 runs (100 to 102 atoms): 418 to 2,338 s each on 16 vCPUs (AMD EPYC, Intel Xeon).", "r²SCAN response to a field in VASP, 4 runs (100 to 102 atoms): 3,455 to 3,855 s each on 16 vCPUs (AMD EPYC, Intel Xeon).", "r²SCAN+rVV10 force constants in VASP, 4 runs (100 to 102 atoms): 683 to 1,527 s each on 16 vCPUs (AMD EPYC, Intel Xeon).", "r²SCAN+rVV10 elastic constants in VASP, with no result: 1,825 s on 16 vCPUs (Intel Xeon).", "HSE06 levels in VASP, 4 runs (100 to 102 atoms): 303 to 659 s each on 16 vCPUs (AMD EPYC).", "r²SCAN optical spectrum in VASP, 4 runs (100 to 102 atoms): 1,145 to 2,679 s each on 16 vCPUs (AMD EPYC).", "r²SCAN+rVV10 elastic constants in VASP, 5 runs (100 to 102 atoms): 980 to 1,911 s each on 16 vCPUs (AMD EPYC, Intel Xeon)."]}